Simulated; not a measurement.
{"formula": "BaCoP2O7", "space_group": "P-1", "property": "electronic permittivity and Born charges", "method": {"name": "HSE06 perturbation theory, with the ions held, on the structure from r²SCAN+U (U = 2.3 eV on Co), in its magnetic order", "program": "dft", "known_error": "In our tests of HSE06 on 15 magnetic insulators, beside four in which it gave no value or didn't finish, the electronic permittivity was typically 6% from the measured one, and no crystal's mean error was much over 10%, except in two compounds of Eu, whose values were 20 and 51% too high."}, "notes": ["The indices and the reflectance, at normal incidence, hold well below the gap and above the vibrations, and the polarisability is by Clausius and Mossotti's relation. A single permittivity is a mean over directions, and the single index and the reflectance follow from the mean electronic permittivity. The principal indices are listed lowest first, and the birefringence is their spread.", "Tensors have x along a and y in the plane of a and b, and a Born tensor is that of the atom at its site's listed position, with a row for each direction of the field. An element's sites are numbered in the structure's order.", "The structure's stability wasn't tested in HSE06.", "The remaining notes are on the crystal's structure and ground state.", "In our tests on oxides, the gap in r²SCAN with a U missed measured ones by 0.5 eV on average, and was about as often too wide as too narrow.", "r²SCAN+U can choose the wrong magnetic order, or give one to a crystal that really has none."], "values": {"electronic_permittivity": 2.82, "refractive_index": 1.68, "principal_refractive_indices": [1.654, 1.683, 1.7], "birefringence": 0.046, "reflectance_below_the_gap": 0.064, "electronic_polarisability_Å3_per_formula_unit": 13.0, "electronic_permittivity_tensor": [[2.88, 0.01, 0.02], [0.01, 2.74, -0.02], [0.02, -0.02, 2.84]], "born_charges_e": [{"site": "Ba", "mean": 2.79, "tensor": [[2.61, 0.01, 0.01], [0.03, 2.7, 0.18], [0, 0.01, 3.08]]}, {"site": "Co", "mean": 2.25, "tensor": [[2.65, 0.11, 0.11], [0.22, 2.0, -0.22], [-0.01, -0.07, 2.1]]}, {"site": "P1", "mean": 3.53, "tensor": [[3.64, -0.05, 0.02], [-0.25, 3.4, 0.32], [0.17, 0.06, 3.53]]}, {"site": "P2", "mean": 3.47, "tensor": [[3.77, -0.04, -0.04], [-0.14, 3.1, -0.47], [-0.01, -0.1, 3.56]]}, {"site": "O1", "mean": -1.77, "tensor": [[-2.26, 0.49, -0.17], [0.44, -1.61, 0.12], [-0.09, -0.02, -1.44]]}, {"site": "O2", "mean": -1.79, "tensor": [[-1.94, 0.54, 0.14], [0.53, -2.11, -0.07], [0.05, 0.03, -1.33]]}, {"site": "O3", "mean": -1.65, "tensor": [[-1.26, -0.04, -0.18], [-0.06, -1.75, -0.67], [-0.22, -0.64, -1.95]]}, {"site": "O4", "mean": -1.71, "tensor": [[-1.04, 0.01, 0.09], [0.03, -1.22, 0.15], [0.05, 0.04, -2.87]]}, {"site": "O5", "mean": -1.73, "tensor": [[-1.61, -0.03, -0.03], [-0.02, -1.9, 0.54], [-0.02, 0.66, -1.68]]}, {"site": "O6", "mean": -1.71, "tensor": [[-2.35, -0.51, -0.13], [-0.39, -1.23, -0.1], [-0.05, -0.09, -1.55]]}, {"site": "O7", "mean": -1.68, "tensor": [[-2.22, -0.47, 0.18], [-0.39, -1.38, 0.21], [0.12, 0.11, -1.44]]}]}, "structure": {"cell": {"a": 5.337, "b": 7.33, "c": 7.596, "alpha": 102.75, "beta": 91.89, "gamma": 94.03}, "sites": [["Ba", "2i", 0.2037, 0.2761, 0.4316], ["Co", "2i", 0.1975, 0.1157, 0.8958], ["P", "2i", 0.2912, 0.6884, 0.9008], ["P", "2i", 0.2995, 0.7682, 0.2869], ["O", "2i", 0.0722, 0.8867, 0.2999], ["O", "2i", 0.1048, 0.8438, 0.9105], ["O", "2i", 0.2123, 0.52, 0.7554], ["O", "2i", 0.2726, 0.6262, 0.0912], ["O", "2i", 0.2957, 0.6511, 0.4272], ["O", "2i", 0.4394, 0.2278, 0.1059], ["O", "2i", 0.4533, 0.1113, 0.7032]], "relaxed_in": "r²SCAN+U (U = 2.3 eV on Co)", "starting_structure": "a measured one from the Crystallography Open Database"}, "ground_state": {"method": "r²SCAN+U", "program": "dft", "energy_above_hull_meV_per_atom": 0, "magnetic_order": "antiferromagnetic"}, "run_times": {"this_property": ["HSE06 single point (44 atoms, 8 k-points, spin-polarised): 28 min on 16 vCPUs (AMD EPYC).", "HSE06 DFPT permittivity and Born charges with their ground state (44 atoms, 8 k-points, spin-polarised): 61 min on 32 vCPUs (AMD EPYC).", "Together these used 40 vCPU-hours."]}}